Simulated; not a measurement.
{"formula": "ScFe2", "space_group": "P6_3/mmc", "property": "relaxed structure and ground state", "method": {"name": "HSEsol", "program": "dft", "in_general": "The crystal is relaxed with density functional theory in a plane-wave PAW code, using HSEsol, a hybrid of PBEsol with a quarter of exact exchange at short range, with spin. DFT starts from a learned potential's guess (PET-MAD or PET-OMat) where that lies near the starting structure, and from the starting structure too where the guess goes far. A few collinear magnetic orders are tried wherever a moment survives, and the relaxation keeps the starting symmetry unless such an order lowers it. All this is at 0 K, for perfectly ordered crystals, without zero-point energy, spin–orbit coupling, a Hubbard U or long-range dispersion forces. Here r²SCAN relaxes each crystal first and searches its magnetic orders. HSEsol then relaxes it again on a coarser k-mesh, and its energy is corrected to the usual mesh by the change that r²SCAN shows between the two. In HSE06, where we tested it, that leaves an error of about 2 meV per atom in an insulator, and up to 20 in a metal. Where both functionals give a crystal no moments and a gap of over 0.15 eV, and r²SCAN shows that the coarser mesh displaces its structure, that is corrected in the same way.", "caveats": ["In a magnetic alloy or element, HSEsol has several states of the d orbitals, and one of lower symmetry may lie below this one. In our tests in HSE06 one did in four of eight such metals, by 0.04 to 0.21 eV per atom.", "HSEsol keeps HSE06's screening length, which HSE06's authors chose partly by its agreement with 13 solids' measured band gaps."]}, "notes": ["HSEsol began from r²SCAN's result, and ran on a coarser k-mesh. Its energy is corrected to the usual mesh by the change that r²SCAN shows between the two, which in a metal leaves it uncertain by 5 to 20 meV per atom."], "structure": {"cell": {"a": 5.063, "c": 8.135}, "sites": [["Sc", "4f", "1/3", "2/3", 0.0617], ["Fe", "2a", 0, 0, 0], ["Fe", "6h", 0.8355, 0.671, 0.25]], "relaxed_in": "HSEsol", "starting_structure": "a calculated one from the Materials Project", "before_relaxation": {"space_group": "P6_3/mmc", "cell": {"a": 4.988, "c": 8.138}, "sites": [["Sc", "4f", "1/3", "2/3", 0.0633], ["Fe", "2a", 0, 0, 0], ["Fe", "6h", 0.8331, 0.6662, 0.25]]}}, "values": {"volume_Å3_per_atom": 15.05, "density_g_per_cm3": 5.76, "formation_energy_eV_per_atom": -0.068, "band_gap_eV": 0.0, "magnetic_order": "ferrimagnetic", "net_spin_moment_μB_per_formula_unit": 4.01, "largest_atomic_spin_moment_μB": 2.93}, "notes_on_the_results": {"notes": ["Relaxed ScFe₂: space group P6_3/mmc, 12 atoms in the primitive cell, 15.05 Å³ per atom, 5.76 g/cm³", "Neighbours: Sc has 12 Fe (3 at 2.94, 6 at 2.96 and 3 at 2.97 Å) and 4 Sc (1 at 3.06 and 3 at 3.09 Å). Fe1 has 6 Fe at 2.49 Å and 6 Sc at 2.97 Å [icosahedron]. Fe2 has 6 Fe (2 at 2.49, 2 at 2.50 and 2 at 2.56 Å) and 6 Sc (2 at 2.94 and 4 at 2.96 Å) [icosahedron].", "Formation energy: −0.068 eV per atom, from hcp Sc (space group P6_3/mmc, ferromagnetic in the lowest state that our search found in HSEsol, unlike the real metal) and ferromagnetic bcc Fe (space group Im-3m).", "Magnetism: ferrimagnetic, with a net moment of 4.01 μB per formula unit (μ₀M = 1.036 T). The moments within atomic spheres, whose radii are about 0.4 of each atom's shortest bond and so grow with it, are Sc −0.80, Fe1 2.83, Fe2 2.93 μB. This order is the lowest that a search in r²SCAN found from 12 collinear starts. In r²SCAN itself, the best order whose large Fe spins aren't parallel lies 102 meV per Fe above the state whose large Fe spins are parallel.", "A second start, with a U on the open shells, didn't converge in at least one of the states that were compared. So a lower state may have been missed, which can lie 0.2 eV per atom below this one. In a magnetic alloy or element, HSEsol has several states of the d orbitals, and one of lower symmetry may lie below this one. In our tests in HSE06 one did in four of eight such metals, by 0.04 to 0.21 eV per atom.", "r²SCAN had relaxed the crystal to 14.61 Å³ per atom.", "Band gap (HSEsol): none, so it is a metal."]}, "run_times": {"this_calculation": ["r²SCAN single point, 3 runs (12 atoms, spin-polarised): from 24 s (75 k-points) to 80 s (245 k-points, light settings) on 4 vCPUs (AMD EPYC), summing to 2.2 min.", "r²SCAN relaxation, 3 runs (spin-polarised): from 18 s (12 atoms, 320 k-points, 6 steps) to 40 s (24 atoms, 128 k-points, 7 steps) on 16 vCPUs (AMD EPYC), summing to 91 s.", "r²SCAN single point, 5 runs (12 atoms): from 10 s (108 k-points, spin-polarised) to 45 s (245 k-points, spin-polarised, light settings) on 4 vCPUs (AMD EPYC), summing to 2.2 min.", "r²SCAN single point, 12 runs (spin-polarised): from 9 s (12 atoms, 600 k-points) to 64 s (24 atoms, 250 k-points) on 16 vCPUs, summing to 6.0 min.", "HSEsol single point, 2 runs (12 atoms, 108 k-points, spin-polarised): 2.0 to 2.9 min each on 16 vCPUs.", "HSEsol single point (24 atoms, 54 k-points, spin-polarised): 7.6 min on 32 vCPUs (AMD EPYC).", "HSEsol single point, with its SCF unconverged, 2 runs (24 atoms, 54 k-points, spin-polarised): 5.5 to 11 min each on 32 vCPUs.", "HSEsol relaxation (12 atoms, 108 k-points, spin-polarised, 6 steps): 15 min on 16 vCPUs (Intel Xeon).", "HSEsol relaxation (24 atoms, 54 k-points, spin-polarised, 7 steps): 30 min on 32 vCPUs (AMD EPYC).", "Together these used 36 vCPU-hours."]}}